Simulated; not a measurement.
{"formula": "LaZnAsO", "space_group": "P4/nmm", "property": "Seebeck coefficient against doping and temperature", "of": {"carriers": "electrons"}, "method": {"name": "Boltzmann equation at a constant relaxation time, on HSE06's bands with spin–orbit coupling, as our own script fitted them to its levels and r²SCAN's", "program": "The DFT code and BoltzTraP2 26.3.1", "known_error": "In our tests on 16 doped crystals with gaps under 1 eV in r²SCAN, it missed 66 measured coefficients by 20 μV/K in the median, and nine in ten by under 70. Our checks add no k-points between the lines that a note describes, so a value can occasionally be off by several times what they show, above all where many bands cross near an edge, as in a supercell."}, "notes": ["Each mass is that of one parabolic band with as many electrons and the same conductivity or Seebeck coefficient.", "The values without an axis are for grains of all orientations side by side.", "While one sign of carrier conducts, the coefficient depends on how the relaxation time changes with energy, and not on its length. The second set of values has scattering in proportion to the density of states, which in doped crystals missed measurements by more, nearly always falling short, and sometimes had the wrong sign.", "Doping only moves the Fermi level in the static crystal's bands, which is crude at 10²¹ per cm³. Phonon drag and polarons are left out, and whether the crystal can be so doped or so heated isn't calculated."], "caution": "Some of these results are doubtful; see the notes after them.", "structure": {"origin_choice": 2, "cell": {"a": 4.09, "c": 9.109}, "sites": [["La", "2c", 0.25, 0.25, 0.3662], ["Zn", "2a", 0.75, 0.25, 0], ["As", "2c", 0.25, 0.25, 0.8314], ["O", "2b", 0.75, 0.25, 0.5]], "relaxed_in": "r²SCAN", "starting_structure": "a calculated one from the Materials Project"}, "values": {"net_doping_per_cm3": [1e+18, 1e+19, 1e+20, 1e+21], "seebeck_coefficient_microvolt_per_K": {"300 K": [-344, -159, -50, null], "600 K": [-437, -245, -97, null], "900 K": [-500, -306, -141, null]}, "seebeck_coefficient_with_scattering_by_density_of_states_microvolt_per_K": {"300 K": [-300, -118, -16, null], "600 K": [-380, -188, -42, null], "900 K": [-431, -236, -71, null]}, "seebeck_coefficient_by_axis_microvolt_per_K": {"a": {"300 K": [-344, -159, -52, null], "600 K": [-438, -246, -99, null], "900 K": [-502, -308, -144, null]}, "c": {"300 K": [-342, -158, -38, null], "600 K": [-429, -236, -71, null], "900 K": [-475, -279, -98, null]}}, "conductivity_over_relaxation_time_1e18_per_ohm_m_s": {"300 K": [0.11, 1.1, 9.0, null], "600 K": [0.1, 1.0, 8.7, null], "900 K": [0.094, 0.93, 8.2, null]}, "conductivity_over_relaxation_time_by_axis_1e18_per_ohm_m_s": {"a": {"300 K": [0.15, 1.5, 12, null], "600 K": [0.14, 1.4, 12, null], "900 K": [0.13, 1.3, 11, null]}, "c": {"300 K": [0.028, 0.27, 2.1, null], "600 K": [0.025, 0.24, 1.8, null], "900 K": [0.021, 0.21, 1.6, null]}}, "undoped_seebeck_coefficient_microvolt_per_K": {"600 K": -383, "900 K": -250}, "undoped_seebeck_coefficient_with_scattering_by_density_of_states_microvolt_per_K": {"600 K": -884, "900 K": -621}, "undoped_seebeck_coefficient_by_axis_microvolt_per_K": {"a": {"600 K": -368, "900 K": -238}, "c": {"600 K": -584, "900 K": -419}}, "undoped_conductivity_over_relaxation_time_1e18_per_ohm_m_s": {"600 K": 3.2e-05, "900 K": 0.0031}, "undoped_conductivity_over_relaxation_time_by_axis_1e18_per_ohm_m_s": {"a": {"600 K": 4.4e-05, "900 K": 0.0044}, "c": {"600 K": 6.9e-06, "900 K": 0.00062}}, "undoped_carriers_of_each_sign_per_cm3": {"600 K": 210000000000000.0, "900 K": 2.3e+16}, "fermi_level_above_the_conduction_band_bottom_eV": {"300 K": [-0.04, 0.04, 0.22, null], "600 K": [-0.13, 0.0, 0.2, null], "900 K": [-0.25, -0.07, 0.18, null]}, "conductivity_mass_in_electron_masses": {"300 K": [0.25, 0.26, 0.31, null], "600 K": [0.27, 0.28, 0.33, null], "900 K": [0.3, 0.3, 0.34, null]}, "seebeck_mass_in_electron_masses": {"300 K": [0.31, 0.31, 0.37, null], "600 K": [0.32, 0.33, 0.37, null], "900 K": [0.35, 0.36, 0.4, null]}, "highest_power_factor_over_relaxation_time_1e10_W_per_m_K2_s": {"300 K": 2.8, "600 K": 9.9, "900 K": 23}, "doping_at_that_power_factor_per_cm3": {"300 K": 1e+19, "600 K": 5e+20, "900 K": 6e+20}, "seebeck_coefficient_at_that_power_factor_microvolt_per_K": {"300 K": -141, "600 K": -55, "900 K": -82}, "with_a_coefficient_of_at_least_100_microvolt_per_K": {"highest_power_factor_over_relaxation_time_1e10_W_per_m_K2_s": {"600 K": 8.2, "900 K": 18}, "doping_at_that_power_factor_per_cm3": {"600 K": 7e+19, "900 K": 2e+20}, "seebeck_coefficient_at_that_power_factor_microvolt_per_K": {"600 K": -118, "900 K": -100}}, "gap_of_these_bands_eV": 1.21}, "ground_state": {"method": "r²SCAN", "program": "dft", "energy_above_hull_meV_per_atom": 0, "magnetic_order": "none"}, "notes_on_the_results": {"notes": ["The bands are r²SCAN's, corrected by a fit to HSE06's own levels at 46 k-points. Near the edges the fit misses a point that is left out of it by about 4 meV, on average.", "The bands have a gap of 1.21 eV, against a gap of 0.78 eV in r²SCAN with spin–orbit coupling. HSE06 places f bands only roughly, so these results would be unreliable if the narrow f bands of La lay near a band edge, which this calculation doesn't tell.", "Within 0.3 eV of their bottom, the conduction bands have minima at Γ (one valley).", "The sums count the calculated bands' states within 1.2 eV of the band edges, with BoltzTraP2's limit on the Fermi function's argument (fd._FD_XMAX) set to 60. For the second set, our script finds the mean squared velocity at each energy in bins of 0.005 meV, on up to eight randomly shifted k-meshes.", "BoltzTraP2 interpolated the bands from 533 k-points that symmetry leaves distinct, and misses further points near the edges by about 1 meV. The crystal's lattice planes lie up to 9.1 Å apart, so each k-point near a band edge was put on a line of 16 across the zone, at right angles to those planes. As a check, the sums were repeated with lines of half as many, and with a Fourier series that is smoother from one line to the next, each time with other random shifts. That changes the given tables of Seebeck coefficients and conductivities by 1% or less, with a coefficient's size taken as at least 86 μV/K and at most 500.", "The undoped values hang on the gap, and the coefficient above all on the assumption that electrons and holes have the same relaxation time. At 600 and 900 K they hold only for a perfect crystal, since a real one's defects can outnumber so few carriers. At 300 K so few carriers cross the gap that they aren't given.", "A null Seebeck coefficient at one doping is where the Fermi level would lie over 0.5 eV beyond the gap, which wasn't calculated.", "The highest power factor is sought among the dopings of 10¹⁷ to 10²¹ per cm³ that give the coefficient the carriers' own sign, and leave the Fermi level within 0.5 eV of the gap. At 600 and 900 K it is still rising at one of those limits. At 600 and 900 K its coefficient is under 100 μV/K in size, so the carriers' own conduction of heat would leave a poor thermoelectric.", "The remaining notes are on the crystal's structure and ground state.", "At its size, the gap in r²SCAN is typically 20 to 40% too narrow, by our tests, and can be under half the real one."]}, "run_times": {"this_property": ["r²SCAN+SOC single point with band energies, 3 runs (8 atoms, 128 k-points): from 14 s (bands at 40 k-points) to 19 s (bands at 98 k-points) on 16 vCPUs (AMD EPYC), summing to 51 s.", "r²SCAN+SOC single point with band energies, 3 runs (8 atoms, 128 k-points): from 17 s (bands at 3 k-points) to 19 s (bands at 5 k-points) on 4 vCPUs (AMD EPYC), summing to 54 s.", "Gaussian-process model of a hybrid's correction to the bands, 3 runs: 1 s each on 4 vCPUs, summing to 3 s.", "HSE06+SOC single point with band energies, 2 runs (8 atoms, 32 k-points, light settings): 61 s (bands at 16 k-points) and 64 s (bands at 20 k-points) on 16 vCPUs (AMD EPYC).", "r²SCAN+SOC single point with band energies, 3 runs (8 atoms, 128 k-points, bands at 116 k-points): 36 to 37 s each on 16 vCPUs (Intel Xeon), summing to 1.8 min.", "BoltzTraP2, band interpolation and Boltzmann transport, 3 runs (8 atoms, 6 bands): from 14 s to 20 s (both of those: 533 irreducible k-points) on 4 vCPUs (AMD EPYC), summing to 51 s.", "BoltzTraP2, band interpolation and search for valleys (8 atoms, 6 bands, 191 irreducible k-points): 9 s on 4 vCPUs (AMD EPYC).", "Together these used 84 vCPU-minutes."]}}